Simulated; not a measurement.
{"subject": "InGaZnO₄ with Cr on 11.1% of the In sites (1.4×10²¹ cm⁻³)", "series": ["Dopants on 11.1% of the In sites of InGaZnO₄ (1.4×10²¹ cm⁻³)", "Cr on In in InGaZnO₄"], "host": {"name": "InGaZnO₄", "space_group": "R3m", "conventional_vectors_ang": {"a": [-1.655, 2.867, 0.0], "b": [3.311, 0.0, 0.0], "c": [0.0, 0.0, -25.765]}, "about": "Its lattice was relaxed beforehand in our DFT code, with r²SCAN. It's a crystal with its Ga and Zn in separate layers. Real IGZO has those mixed, and in transistors is mostly amorphous.", "conduction_edge_at": "Γ", "valence_edge_at": "0.33 of the way from Γ to Z"}, "cell": {"about": "One neutral dopant in a periodic cell with the undoped lattice, so the dopants form an ordered array, all of them substitutional, with no pairs, clusters or compensating defects. It doesn't show whether so much can be dissolved, or how much of it would be active in a real sample. In particular, one neutral dopant can't form a negative DX centre by taking another's electron.", "formula": "Zn9In8Ga9O36Cr", "nearest_dopants_apart_ang": 9.9, "vectors_ang": [[-4.966, 8.601, 0.0], [9.932, 0.0, 0.0], [4.966, -0.956, -8.588]]}, "structure": {"method": "r²SCAN in VASP 6.6.1 (our patched build), on a k-mesh of 3×3×3, through Γ, with our own optimiser. PBEsol first relaxed 7 starts with no symmetry in a cell of 63 atoms: the dopant on its site, with its neighbours moved out or in, with a bond broken in either of two ways, and shaken. r²SCAN then relaxed the lowest few there, each with the symmetry that it nearly had, and the best once more with no symmetry and a bond stretched. That search was repeated in a cell of 28 atoms, where free electrons cost more, and its best form, if new, was tried too. A form with less symmetry is taken only if it's lower by about 0.03 eV. In r²SCAN, a dopant whose valence differs from the replaced atom's began with a moment, and unless one is given lost it, or was lower without it. A hybrid's own relaxation, which wasn't run, might trap a carrier that this leaves free.", "known_error": "The search can miss a lower form for a dopant with two or more spare electrons. ", "site": "In site, beside 6 O", "point_group": "m", "dopant's_move_ang": 0.01, "bonds_ang": ["O 2.050", "O 2.050", "O 2.053", "O 2.055", "O 2.055", "O 2.062"], "moment_bohr_magnetons": 3.0, "the_replaced_atom's_bonds_ang": ["O 2.185", "O 2.185", "O 2.185", "O 2.191", "O 2.191", "O 2.191"], "atoms_near_the_dopant_ang": ["Cr 0.000 0.000 0.000", "O 1.537 0.892 1.021", "O -1.537 0.892 1.021", "O 0.000 -1.775 1.031", "O 1.536 -0.890 -1.035", "O -1.536 -0.890 -1.035", "O 0.000 1.779 -1.041", "O 0.000 -0.003 -3.133", "In 1.640 -2.838 0.005", "In -1.640 -2.838 0.005", "In 3.280 0.002 0.005", "In -3.280 0.002 0.005", "In -1.639 2.844 0.003", "In 1.639 2.844 0.003", "Zn 1.633 0.942 2.994", "Zn -1.633 0.942 2.994", "Zn 0.000 -1.883 3.005", "Ga 0.000 1.896 -3.003", "Ga 1.645 -0.943 -3.003", "Ga -1.645 -0.943 -3.003", "O 0.000 0.009 3.636", "O 3.301 -1.907 1.061", "O -3.301 -1.907 1.061", "O 0.000 3.813 1.066", "O 0.000 -3.821 -1.046", "O 3.312 1.917 -1.043", "O -3.312 1.917 -1.043"], "notes": ["This cell's shape keeps only a mirror of the crystal's symmetry."]}, "lattice_strain": {"method": "r²SCAN in VASP 6.6.1 (our patched build): the doped cell's stress, less the undoped cell's and corrected for the plane waves' cutoff and the forces left on its atoms, over the host's stiffness. This is the strain that would free the cell, to first order, averaged over the dopant's orientations. It includes the free carriers' own effect. The bands below are at the undoped lattice, and the gap's further change is the undoped host's under this strain, in r²SCAN.", "known_error": "Against measured lattices, for 17 dopants in Si, Ge, diamond, GaAs, GaSb and two oxides, the median error in the strain over the dopants' density was 0.25 Å³, or 9%, with every sign right, which passed our check. In those oxides, Nb's in SrTiO₃ was 1% too large, and Sn's in In₂O₃ 37% too small. It has no layered host.", "mean_linear_strain_percent": -0.347, "by_axis_percent": {"across c": -0.456, "along c": -0.127}, "linear_strain_over_the_dopants'_density_ang3": -2.54, "gap's_further_change_eV": 0.035}, "bands": {"method": "Each method is a self-consistent run in VASP 6.6.1 (our patched build) on the structure above, with a Gaussian smearing of 0.08 eV and no spin–orbit coupling. Our own script unfolds its orbitals by projecting them on the host's Bloch states. A doped cell's band edge is where most of the weight of the host's edge state has gone, so the dopant's own states may lie in the gap beyond it. Where the dopant splits degenerate states, an edge or valley is the mean of those that fold onto one k-point of the cell. Changes are from the same cell with no dopant, and an edge's own shift is against the mean potential at the cores of the host's atoms beyond the dopant's neighbours. A share on an atom is that of the weight within all the atoms' spheres. Carriers count as free where over half of their orbital (or 35%, if that gives a whole number of them) lies on the host's few states nearest the edge, or nearly all on its nearest dozen, and the edge itself holds some. Two filled orbitals that share one such state evenly count as one. The plane waves reach 430 eV, with the PAW files Cr_sv_GW, Ga_d_GW, In_d_GW, O_GW and Zn_GW. The structure and its strain were calculated with Cr_pv. The array folds host states near the conduction edge onto each other, and the dopant's self-consistent potential mixes them. The scattering potential is the root-mean-square matrix element between those that first become nearly level, about 1.51 eV from the edge and 0.73 Å⁻¹ apart, times the cell's volume. Where a second band is nearly level at the same wavevector, the mean includes the element with it too, which may be zero by symmetry. In the Born approximation the rate of scattering between them goes as its square. It isn't a mobility, and says nothing of scattering between other states. It's left out where the dopant mixes them strongly with further levels. Levels are from the doped cell's valence edge, and their ranges are over the k-points that were run. The dopant's own are the states with over a quarter of their weight on it, within the energies that were looked at. For these levels, an edge that isn't well defined is taken as the undoped cell's, aligned by the potential at the cores, or, in a cell with no free carriers or partly filled band, as its lowest empty level, if that is higher.", "known_error": "Which of a dopant's carriers are bound, and its own levels, weren't checked against measurements, and one dopant in a cell can't be a mixture of charge states. Mo on 6.25% of In₂O₃'s In sites has no free electrons here in HSE06, though measured Mo-doped films have 2 to 5×10²⁰ cm⁻³. In our tests on F in ZnO and Al in Si, a cutoff of 620 eV with finer grids moved the meta-GGAs' change of gap, Fermi level and mass by at most 1%. For Al in 54 atoms of Si, a finer k-mesh moved HSE06's by 3%, 1% and under 1%. The array's shape matters. For 147 dopants in two shapes of cell, scaled to one concentration, r²SCAN's change of gap differed by a median of 0.012 eV (28% of it), and for one in ten by over 0.04 eV, or more than its own size. ", "HSE06, a screened hybrid": {"k_mesh": "2×2×2, shifted off Γ", "spin": "It was started with a moment, and the array's moments are all parallel. An edge's level is the two spins' mean.", "outcome": "It gives no free carriers.", "moment_bohr_magnetons": {"cell": 3.0, "in_the_dopant's_sphere": 2.76, "in_its_neighbours'": -0.1}, "undoped_gap_eV": 2.995, "conduction_edge": {"shift_eV": 0.095, "weight_kept_percent": 99, "on_the_dopant_percent": 0.4, "minority_spin_over_majority_eV": 0.01}, "valence_edge": {"note": "It isn't well defined, since the dopant spreads its weight over levels that lie well apart.", "split_in_the_majority_spin_between": [{"shift_eV": -0.051, "weight_percent": 50}, {"shift_eV": 0.079, "weight_percent": 47}]}, "gap_between_the_cell's_filled_and_empty_bands_at_the_k_points_run_eV": 3.0, "conduction_band_at_the_level_that_one_electron_for_each_dopant_would_reach": {"slope_over_the_undoped_band's": 0.97, "with_only_the_seven_nearest_put_down_to_the_array": 0.97, "with_the_array's_own_slowing": 0.96, "weight_kept_percent": 97, "on_the_dopant_percent": 0.8, "mostly_in_its_shell": "d", "on_the_replaced_atom_when_undoped_percent": 2.9}, "scattering_potential_for_electrons_eV_ang3": 51.0, "dopant's_own_levels": [{"shell": "d", "lies": "in the valence band", "spin": "majority", "mean_eV": -0.01, "range_eV": [-0.05, 0.05], "filled_percent": 100, "on_the_dopant_percent": 43}, {"shell": "d", "lies": "in the conduction band", "spin": "majority", "mean_eV": 5.45, "range_eV": [5.29, 5.71], "filled_percent": 0, "on_the_dopant_percent": 65}, {"shell": "d", "lies": "in the conduction band", "spin": "minority", "mean_eV": 6.57, "range_eV": [6.19, 7.17], "filled_percent": 0, "on_the_dopant_percent": 53}], "energies_looked_at_eV": [-1.2, 6.6]}, "r²SCAN, a meta-GGA": {"k_mesh": "3×3×3, through Γ", "spin": "It was started with a moment, and the array's moments are all parallel. An edge's level is the two spins' mean.", "outcome": "It gives no free carriers.", "moment_bohr_magnetons": {"cell": 3.0, "in_the_dopant's_sphere": 2.72, "in_its_neighbours'": -0.07}, "undoped_gap_eV": 1.749, "gap_change_eV": 0.101, "conduction_edge": {"shift_eV": 0.096, "weight_kept_percent": 99, "on_the_dopant_percent": 0.5, "minority_spin_over_majority_eV": 0.013}, "valence_edge": {"shift_eV": -0.005, "weight_kept_percent": 96, "on_the_dopant_percent": 0.8, "minority_spin_over_majority_eV": 0.009}, "gap_between_the_cell's_filled_and_empty_bands_at_the_k_points_run_eV": 1.431, "conduction_band_at_the_level_that_one_electron_for_each_dopant_would_reach": {"slope_over_the_undoped_band's": 0.97, "with_only_the_seven_nearest_put_down_to_the_array": 0.96, "with_the_array's_own_slowing": 0.95, "weight_kept_percent": 96, "on_the_dopant_percent": 1.2, "mostly_in_its_shell": "d", "on_the_replaced_atom_when_undoped_percent": 3.0}, "scattering_potential_for_electrons_eV_ang3": 44.0, "impurity_bands_in_the_gap": [{"spin": "majority", "mean_eV": 0.38, "range_eV": [0.34, 0.41], "filled_percent": 100, "on_the_dopant_percent": 74, "on_its_neighbours_percent": 12, "can_hold_electrons": 3}], "dopant's_own_levels": [{"shell": "d", "lies": "in the gap", "spin": "majority", "mean_eV": 0.38, "range_eV": [0.34, 0.41], "filled_percent": 100, "on_the_dopant_percent": 74}, {"shell": "d", "lies": "in the conduction band", "spin": "majority", "mean_eV": 3.94, "range_eV": [3.79, 4.16], "filled_percent": 0, "on_the_dopant_percent": 63}, {"shell": "d", "lies": "in the conduction band", "spin": "minority", "mean_eV": 4.86, "range_eV": [4.44, 5.73], "filled_percent": 0, "on_the_dopant_percent": 61}], "energies_looked_at_eV": [-1.1, 5.3], "notes": ["The cell's own gap is narrower than that between these edges, since other states lie between them."]}, "TASK, a meta-GGA made for band gaps": {"k_mesh": "3×3×3, through Γ", "spin": "It was started with a moment, and the array's moments are all parallel. An edge's level is the two spins' mean.", "outcome": "It gives no free carriers.", "moment_bohr_magnetons": {"cell": 3.0, "in_the_dopant's_sphere": 2.89, "in_its_neighbours'": -0.25}, "undoped_gap_eV": 2.671, "gap_change_eV": 0.098, "conduction_edge": {"shift_eV": 0.095, "weight_kept_percent": 98, "on_the_dopant_percent": 0.3, "minority_spin_over_majority_eV": 0.024}, "valence_edge": {"shift_eV": -0.004, "weight_kept_percent": 96, "on_the_dopant_percent": 0.6, "minority_spin_over_majority_eV": 0.006}, "gap_between_the_cell's_filled_and_empty_bands_at_the_k_points_run_eV": 2.316, "conduction_band_at_the_level_that_one_electron_for_each_dopant_would_reach": {"slope_over_the_undoped_band's": 0.97, "with_only_the_seven_nearest_put_down_to_the_array": 0.97, "with_the_array's_own_slowing": 0.95, "weight_kept_percent": 95, "on_the_dopant_percent": 2.4, "mostly_in_its_shell": "d", "on_the_replaced_atom_when_undoped_percent": 2.8}, "scattering_potential_for_electrons_eV_ang3": 65.0, "impurity_bands_in_the_gap": [{"spin": "majority", "mean_eV": 0.41, "range_eV": [0.37, 0.44], "filled_percent": 100, "on_the_dopant_percent": 76, "on_its_neighbours_percent": 12, "can_hold_electrons": 3}], "dopant's_own_levels": [{"shell": "d", "lies": "in the gap", "spin": "majority", "mean_eV": 0.41, "range_eV": [0.37, 0.44], "filled_percent": 100, "on_the_dopant_percent": 76}, {"shell": "d", "lies": "in the conduction band", "spin": "majority", "mean_eV": 3.62, "range_eV": [3.5, 3.68], "filled_percent": 0, "on_the_dopant_percent": 68}, {"shell": "d", "lies": "in the conduction band", "spin": "minority", "mean_eV": 5.76, "range_eV": [5.23, 6.67], "filled_percent": 0, "on_the_dopant_percent": 63}], "energies_looked_at_eV": [-1.2, 6.3], "notes": ["The cell's own gap is narrower than that between these edges, since other states lie between them."]}, "LAK, a meta-GGA made for gaps and bonding": {"k_mesh": "3×3×3, through Γ", "spin": "It was started with a moment, and the array's moments are all parallel. An edge's level is the two spins' mean.", "outcome": "It gives no free carriers.", "moment_bohr_magnetons": {"cell": 3.0, "in_the_dopant's_sphere": 2.73, "in_its_neighbours'": -0.04}, "undoped_gap_eV": 1.981, "gap_change_eV": 0.096, "conduction_edge": {"shift_eV": 0.09, "weight_kept_percent": 99, "on_the_dopant_percent": 0.4, "minority_spin_over_majority_eV": 0.01}, "valence_edge": {"shift_eV": -0.007, "weight_kept_percent": 91, "on_the_dopant_percent": 2.3, "split_in_the_majority_spin_between": [{"shift_eV": -0.014, "weight_percent": 91}, {"shift_eV": 0.212, "weight_percent": 8}], "minority_spin_over_majority_eV": 0.015}, "gap_between_the_cell's_filled_and_empty_bands_at_the_k_points_run_eV": 1.843, "conduction_band_at_the_level_that_one_electron_for_each_dopant_would_reach": {"slope_over_the_undoped_band's": 0.96, "with_only_the_seven_nearest_put_down_to_the_array": 0.96, "with_the_array's_own_slowing": 0.95, "weight_kept_percent": 96, "on_the_dopant_percent": 1.3, "mostly_in_its_shell": "d", "on_the_replaced_atom_when_undoped_percent": 2.9}, "scattering_potential_for_electrons_eV_ang3": 46.0, "impurity_bands_in_the_gap": [{"spin": "majority", "mean_eV": 0.18, "range_eV": [0.14, 0.23], "filled_percent": 100, "on_the_dopant_percent": 69, "on_its_neighbours_percent": 13, "can_hold_electrons": 3}], "dopant's_own_levels": [{"shell": "d", "lies": "in the gap", "spin": "majority", "mean_eV": 0.18, "range_eV": [0.14, 0.23], "filled_percent": 100, "on_the_dopant_percent": 69}, {"shell": "d", "lies": "in the conduction band", "spin": "majority", "mean_eV": 4.11, "range_eV": [3.91, 4.36], "filled_percent": 0, "on_the_dopant_percent": 62}, {"shell": "d", "lies": "in the conduction band", "spin": "minority", "mean_eV": 5.0, "range_eV": [4.42, 6.0], "filled_percent": 0, "on_the_dopant_percent": 64}], "energies_looked_at_eV": [-1.1, 5.6], "notes": ["The cell's own gap is narrower than that between these edges, since other states lie between them."]}, "agreement": "The methods agree on the number of free carriers. At the undoped lattice the gap widens in r²SCAN, TASK and LAK."}, "run_times": ["PBEsol relaxation of a doped cell in VASP, 14 runs (28 to 63 atoms): 99 to 2,234 s each on 8 vCPUs (AMD EPYC, Intel Xeon).", "r²SCAN relaxation of a doped cell in VASP, 4 runs (28 to 63 atoms): 1,350 to 9,362 s each on 32 vCPUs (AMD EPYC, Intel Xeon).", "r²SCAN relaxation of a doped cell in VASP, 2 runs (28 atoms): 881 to 2,159 s each on 16 vCPUs (AMD EPYC).", "r²SCAN bands of the doped cell in VASP (63 atoms): 1,388 s on 32 vCPUs (Intel Xeon).", "r²SCAN bands of the undoped cell in VASP (63 atoms): 956 s on 32 vCPUs (AMD EPYC).", "TASK bands of the doped cell in VASP (63 atoms): 2,383 s on 32 vCPUs (AMD EPYC).", "TASK bands of the undoped cell in VASP (63 atoms): 1,059 s on 32 vCPUs (AMD EPYC).", "LAK bands of the doped cell in VASP (63 atoms): 1,590 s on 32 vCPUs (Intel Xeon).", "LAK bands of the undoped cell in VASP (63 atoms): 660 s on 32 vCPUs (AMD EPYC).", "HSE06 bands of the doped cell in VASP (63 atoms): 16,461 s on 32 vCPUs (AMD EPYC).", "HSE06 bands of the undoped cell in VASP (63 atoms): 5,249 s on 32 vCPUs (AMD EPYC).", "r²SCAN stress of the doped cell in VASP (63 atoms): 1,350 s on 32 vCPUs (AMD EPYC).", "r²SCAN stress of the undoped cell in VASP (63 atoms): 613 s on 32 vCPUs (AMD EPYC)."]}